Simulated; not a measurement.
{"formula": "Ca4PtO6", "space_group": "R-3c", "property": "vacancy", "of": {"defect": "Ca vacancy", "site": ["Ca", "6a", 0, 0, 0.25], "charge": 0}, "method": {"name": "r²SCAN supercell, relaxed in a fixed cell", "program": "dft", "known_error": "In 25 pure metals the vacancy's energy was 0.3 eV from the measured one on average and up to 1.1 eV off, and five vacancies other than O's in compounds with a gap were 0.2 to 1.1 eV too low; no alloy or metallic compound was checked, and of magnetic compounds only two oxides, whose O vacancies were 0.3 and 0.9 eV too high."}, "notes": ["It is in a supercell of 88 atoms that repeats every 11.2 Å.", "In the compound the chemical potential of Ca is at most its element's, and wherever it is lower, the vacancy costs less by as much.", "Only the neutral defect was calculated, though in a crystal with a gap a charged one may cost less.", "An element's sites are numbered in the order in which the structure lists them.", "The values leave out spin–orbit coupling.", "The remaining notes are on the crystal's structure and ground state.", "In our tests on compounds of Rh, Ir, Pd, Pt or Au with oxygen or a halogen, the gap in r²SCAN was typically 30 to 50% narrower than HSE06's, which may itself be too wide."], "caution": "Some of these results are doubtful; see the notes after them.", "values": {"formation_energy_with_its_atom_put_in_its_element_eV": 7.08, "the_same_with_no_atom_moved_eV": 8.05, "element_as": "fcc Ca (space group Fm-3m)", "change_of_net_moment_muB": 2.0}, "structure": {"cell": {"a": 9.317, "c": 11.209}, "sites": [["Ca", "6a", 0, 0, 0.25], ["Ca", "18e", 0.3635, 0, 0.25], ["Pt", "6b", 0, 0, 0], ["O", "36f", 0.0334, 0.1923, 0.3951]], "relaxed_in": "r²SCAN", "starting_structure": "a measured one from the Crystallography Open Database"}, "ground_state": {"method": "r²SCAN", "program": "dft", "energy_above_hull_meV_per_atom": 5, "magnetic_order": "none"}, "notes_on_the_results": {"notes": ["Of the sites that DFT relaxed, the cheapest is Ca1.", "Relaxing moves the nearest atoms: 6 O by 0.09 Å outwards.", "The crystal's gap in r²SCAN is 2.86 eV, and the vacancy leaves 2.0 holes in the valence band or near it.", "Many real oxides, nitrides and halides trap a hole on one or two anions beside a cation's vacancy, and a functional without exact exchange tends to spread it. So such a vacancy's empty levels may lie much deeper in the gap, and nothing here shows that it is a shallow acceptor.", "A learned potential (PET-OMat) gave DFT its first guesses, and found no other low minimum by pushing the atoms around this vacancy. Six further starting structures for DFT had a new bond between two of the vacancy's anions. Those gave no clearly lower form. Also relaxed: Ca2 from its first guess, 0.94 eV higher (its largest move is O's 0.27 Å); Ca1 from a starting structure with bonded anions, 2.00 eV higher (its largest move is O's 1.13 Å and its shortest new contact is O–O at 1.46 Å); Ca2 from a starting structure with bonded anions, 3.51 eV higher (its largest move is O's 1.57 Å and its shortest new contact is O–O at 1.47 Å); Ca2 from a starting structure with bonded anions, 3.62 eV higher."]}, "run_times": {"this_property": ["The learned potential PET-OMat, relaxations of a supercell with a vacancy (87 atoms, 2 defect positions): 60 s on 16 vCPUs (AMD EPYC).", "r²SCAN relaxation in a fixed cell, 11 runs (4 k-points): from 19 s (87 atoms, 5 steps) to 1.7 min (87 atoms, spin-polarised, 4 steps) on 16 vCPUs (Intel Xeon), summing to 9.1 min.", "r²SCAN single point, 22 runs (87 atoms, spin-polarised): from 30 s (4 k-points) to 1.7 min (3×3×3 k-mesh) on 16 vCPUs, summing to 22 min.", "r²SCAN single point, 3 runs: from 8 s (22 atoms, 16 k-points) to 58 s (87 atoms, 4 k-points) on 4 vCPUs (Intel Xeon), summing to 81 s.", "Together these used 8.6 vCPU-hours.", "Its runs, timed or not, include those on the perfect crystal, but not any shared ones behind its element's energy."]}}